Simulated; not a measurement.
{"formula": "Pd3Sn2", "space_group": "Ibam", "property": "plasma frequency and Fermi velocity", "method": {"name": "r²SCAN", "program": "The DFT code and BoltzTraP2 26.3.1", "known_error": "In our tests on 28 metals, its plasma frequencies missed the measured ones by 13% in the median and were mostly too high, most of all in the magnets Fe and FeSn, at 1.7 and 2.6 times the measured."}, "notes": ["BoltzTraP2 interpolated the bands from 1272 irreducible k-points. The sums over the Fermi surface are at 300 K, without spin–orbit coupling. The plasma frequency is Drude's, unscreened. All electrons are taken to have one mean free path λ, which isn't calculated. Correlations that make electrons heavier are left out."], "caution": "The crystal's structure or ground state is in some doubt; see the notes after the results.", "structure": {"cell": {"a": 6.612, "b": 10.728, "c": 5.286}, "sites": [["Pd", "4a", 0, 0, 0.25], ["Pd", "8j", 0.1444, 0.4027, 0], ["Sn", "8j", 0.2524, 0.1609, 0]], "relaxed_in": "r²SCAN", "starting_structure": "a calculated one from the Alexandria database"}, "values": {"plasma_frequency_eV": 4.74, "rms_fermi_velocity_1e5_m_per_s": 6.15, "resistivity_times_mean_free_path_1e-16_ohm_m2": 14.6, "lowest_plasma_frequency_eV": 4.27, "highest_plasma_frequency_eV": 5.1, "resistivity_times_mean_free_path_along_best_axis_1e-16_ohm_m2": 13.2, "resistivity_times_mean_free_path_along_worst_axis_1e-16_ohm_m2": 17.1}, "ground_state": {"method": "r²SCAN", "program": "dft", "energy_above_hull_meV_per_atom": 95, "magnetic_order": "none"}, "notes_on_the_results": {"notes": ["The plasma frequency is 5.10 eV along b, 4.82 along a and 4.27 along c, with a root mean square of 4.74. On their own k-mesh, these sums have 0.43 states per eV and atom at the Fermi level.", "The resistivity times λ is 13.2 × 10⁻¹⁶ Ω m² along b, 14.0 along a and 17.1 along c, with a harmonic mean of 14.6.", "The remaining notes are on the crystal's structure and ground state.", "Another structure of this formula, one built by analogy with a form of Ni₃Sn₂, in space group Pnma, lies 80 meV per atom below the crystal."]}, "run_times": {"this_property": ["r²SCAN single point with band energies, 8 runs (10 atoms, 240 k-points): from 8 s (bands at 77 k-points) to 34 s (bands at 636 k-points) on 16 vCPUs (Intel Xeon), summing to 2.9 min.", "BoltzTraP2, band interpolation and Boltzmann transport, 4 runs (10 atoms, 6 bands): from 6 s (77 irreducible k-points) to 16 s (1,272 irreducible k-points) on 4 vCPUs (AMD EPYC), summing to 42 s.", "Together these used 49 vCPU-minutes."]}}